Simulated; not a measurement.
{"formula": "La2S3", "space_group": "Pnma", "property": "surface energy and band edges", "of": {"face": "(2 0 1)", "termination": "La (out of LaS), with half a plane of S at 0.39 Å, S (out of LaS) at 1.26 Å, S at 1.57 Å, La (out of LaS) at 1.80 Å, S at 2.01 Å, half a plane of S at 2.73 Å, S (out of LaS) at 3.05 Å and 4 La at 3.37 Å beneath it as cut"}, "method": {"name": "r²SCAN+rVV10 on a slab, with HSE06 for the band edges that are marked so", "program": "dft", "known_error": "In our tests on ten faces, ionisation energies were on average 0.4 eV off in HSE06 and 0.8 in r²SCAN, and up to 1.1 and 1.7 too low (MgO), and seven faces' affinities 0.3 and 0.4 eV off on average, and up to 0.9 and 1.2; the surface energy is untested."}, "notes": ["The cut isn't flat, but goes round some atoms.", "The cut breaks 16.3 La–S (2.92 to 3.15 Å) bonds per nm², for the two new faces together.", "The slab is bare and stoichiometric. A learned potential (PET-OMat) chose its cut and starting positions, from which r²SCAN+rVV10 relaxed it, with its middle held. A reconstruction may have been missed.", "The remaining notes are on the crystal's structure and ground state.", "The gap in r²SCAN+rVV10 is typically 20 to 30% too narrow, by our tests."], "caution": "Some of these results are doubtful; see the notes after them.", "structure": {"cell": {"a": 7.587, "b": 4.15, "c": 15.844}, "sites": [["La", "4c", 0.145, 0.25, 0.2045], ["La", "4c", 0.2645, 0.25, 0.9558], ["S", "4c", 0.0103, 0.25, 0.3903], ["S", "4c", 0.1462, 0.25, 0.7802], ["S", "4c", 0.3714, 0.25, 0.567]], "relaxed_in": "r²SCAN+rVV10", "starting_structure": "a measured one from the Crystallography Open Database", "slab": {"atoms": 100, "thickness_A": 18.4, "surface_cell": {"a": 4.15, "b": 32.58, "gamma": 90.0}}}, "values": {"surface_energy_J_per_m2": 0.79, "ionisation_energy_eV": 5.22, "electron_affinity_eV": 3.94, "ionisation_energy_hse06_eV": 5.5, "electron_affinity_hse06_eV": 3.77, "gap_at_face_eV": 1.28, "tensile_surface_stress_averaged_over_directions_N_per_m": 0.5, "outer_atoms_move_out_from_slab_middle_A": {"La": -0.41}}, "ground_state": {"method": "r²SCAN+rVV10", "program": "dft", "energy_above_hull_meV_per_atom": 0, "magnetic_order": "none"}, "notes_on_the_results": {"notes": ["The surface stress isn't converged with thickness: a thinner slab gives 0.7 N/m.", "Another cut of this face gives 0.79 J/m².", "The remaining notes are on the crystal's structure and ground state.", "Learned potentials relaxed some other structures of this formula and put them higher, and DFT didn't calculate them, so one may still be lower."]}, "run_times": {"this_property": ["The learned potential PET-OMat, first guess at the structure, which DFT may not use (20 atoms): 7 s on 4 vCPUs (AMD EPYC).", "The learned potential PET-OMat, screening and relaxations of candidate slabs, 3 runs (at most 128 atoms): from 81 s (1 face) to 7.0 min (16 faces) on 16 vCPUs (AMD EPYC), summing to 10 min.", "r²SCAN+rVV10 relaxation in a fixed cell, 8 runs (cell with vacuum): from 20 s (40 atoms, 4 k-points, 4 steps) to 2.5 min (100 atoms, 6 k-points, 6 steps) on 16 vCPUs (AMD EPYC), summing to 8.7 min.", "r²SCAN+rVV10 single point, 12 runs: from 10 s (20 atoms, 70 k-points) to 71 s (100 atoms, 7 k-points, cell with vacuum) on 16 vCPUs (AMD EPYC), summing to 6.7 min.", "r²SCAN+rVV10 single point, 4 runs: from 18 s (20 atoms, 40 k-points) to 26 s (40 atoms, 3 k-points, cell with vacuum) on 4 vCPUs (AMD EPYC), summing to 85 s.", "r²SCAN+rVV10 single point with band energies, 4 runs (cell with vacuum): from 81 s (60 atoms, 10 k-points, bands at 21 k-points) to 3.3 min (100 atoms, 7 k-points, bands at 15 k-points) on 16 vCPUs (AMD EPYC), summing to 9.0 min.", "r²SCAN+rVV10 single point with band energies, 2 runs (20 atoms, bands at 1 k-point): 15 s (18 k-points) and 18 s (30 k-points) on 4 vCPUs (AMD EPYC).", "HSE06 single point with band energies (20 atoms, 30 k-points, bands at 1 k-point): 28 s on 32 vCPUs (AMD EPYC).", "HSE06 single point, 2 runs (40 atoms, 3 k-points, cell with vacuum): 7.5 to 8.8 min each on 16 vCPUs (AMD EPYC).", "HSE06 single point, 2 runs (60 atoms, cell with vacuum): 45 min (3 k-points) and 2.0 h (4 k-points) on 32 vCPUs (AMD EPYC).", "Together these used 103 vCPU-hours.", "These runs were for 4 cuts of its faces together."]}}